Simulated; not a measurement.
{"formula": "Nb2Co2GaSb", "space_group": "I-42d", "property": "band gap under pressure", "method": {"name": "r²SCAN, from cells of slightly less and more volume with the shape and atoms relaxed, at 0 K", "program": "dft", "known_error": "In our tests of r²SCAN on nine mostly stiff crystals without moments, the gap's dE/d ln V was on average 1.0 eV from the measured one and its dE/dP 7 meV per GPa, though a soft crystal's error per GPa can be many times that."}, "notes": ["The slopes leave out spin–orbit coupling, which can change them.", "The remaining notes are on the crystal's structure and ground state.", "r²SCAN puts the magnetic metals Cr, Fe and Co too low in energy beside many of their compounds, so one that has been made can seem unstable, most of all where that element is among its competing phases.", "In an intermetallic compound, boride, carbide or silicide of a transition metal, the gap in r²SCAN can be too wide as well as too narrow."], "caution": "Some of these results are doubtful; see the notes after them.", "values": {"gap_slope_with_pressure_meV_per_GPa": 2.8, "gap_slope_with_log_volume_eV": -0.5, "least_direct_gap_slope_with_log_volume_eV": -0.5, "hydrostatic_bulk_modulus_GPa": 177}, "structure": {"cell": {"a": 5.817, "c": 11.602}, "sites": [["Nb", "8c", 0, 0, 0.2428], ["Co", "8d", 0.2483, 0.25, 0.125], ["Ga", "4a", 0, 0, 0], ["Sb", "4b", 0, 0, 0.5]], "relaxed_in": "r²SCAN", "starting_structure": "a calculated one from the Open Quantum Materials Database"}, "ground_state": {"method": "r²SCAN", "program": "dft", "energy_above_hull_meV_per_atom": 15, "band_gap_eV": 0.98, "band_gap_with_spin_orbit_eV": 0.96, "magnetic_order": "none"}, "notes_on_the_results": {"notes": ["With 2% less and more volume (steps of 0.02 in ln V), and the shape and atoms relaxed, the pressure changes by +3.69 and −3.38 GPa, which is a bulk modulus of 177 GPa. Each 1% of volume changes a by 0.33% and c by 0.34%.", "The r²SCAN gap changes by +9 meV when squeezed and by −10 meV when stretched, so dE/d ln V is −0.50 eV and dE/dP is 2.8 meV per GPa.", "The gap stays direct, so the least direct gap has nearly the same slope.", "A slope of under 1 eV in the volume is within the method's error, so even its sign is unsure.", "The remaining notes are on the crystal's structure and ground state.", "The crystal lies 15 meV per atom above another structure of this formula, one from our own calculations in space group R3m."]}, "run_times": {"this_property": ["r²SCAN relaxation in a fixed cell, 5 runs (12 atoms, 200 k-points): from 11 s (1 step) to 18 s (3 steps) on 16 vCPUs (AMD EPYC), summing to 74 s.", "r²SCAN single point with band energies, 3 runs (12 atoms, 147 k-points, bands at 37 k-points): 28 to 29 s each on 4 vCPUs (AMD EPYC), summing to 85 s.", "Together these used 25 vCPU-minutes."]}}